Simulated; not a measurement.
{"formula": "Ag2In2TeSe3", "space_group": "C2", "property": "self-trapping of a carrier as a small polaron", "of": {"carrier": "hole"}, "method": {"name": "r²SCAN+rVV10 supercell at one k-point, searched from several distortions in PBEsol, with the carrier's self-interaction avoided by taking its energy from an orbital of the distorted, neutral cell and its forces from a run with a twentieth of it", "program": "VASP 6.6.1, with our DFT code for the permittivities", "known_error": "In 34 cases in oxides and halides, of which only three were free holes, it agreed with measurement on whether a carrier traps itself."}, "notes": ["A starting distortion around a single atom was calculated for Se, Ag and Te, and for no other element.", "Only a few of the crystal's bonds and sites were distorted, so a trap elsewhere isn't ruled out.", "The values leave out spin–orbit coupling.", "The remaining notes are on the crystal's structure and ground state.", "r²SCAN+rVV10 puts Cu's and Ag's filled d levels too high, so such a compound's gap is typically 0.6 to 1.1 eV too narrow, and can close."], "values": {"trapping_energy_eV": 0.0}, "structure": {"cell": {"a": 13.485, "b": 6.165, "c": 6.248, "beta": 116.81}, "sites": [["Ag", "4c", 0.1331, 0, 0.8679], ["In", "4c", 0.1272, 0.5196, 0.3848], ["Te", "2a", 0, 0.2526, 0], ["Se", "2b", 0, 0.7603, 0.5], ["Se", "4c", 0.2507, 0.2659, 0.7412]], "relaxed_in": "r²SCAN+rVV10", "starting_structure": "a calculated one from the Open Quantum Materials Database"}, "ground_state": {"method": "r²SCAN+rVV10", "program": "our DFT code", "energy_above_hull_meV_per_atom": 8, "magnetic_order": "none"}, "notes_on_the_results": {"notes": ["The supercell has 48 atoms, and its images lie 11.5 Å apart. In that cell, at one mean-value k-point, away from Γ, VASP relaxed five starting distortions with PBEsol, in which none bound the hole, and then the likeliest of them with r²SCAN+rVV10. In r²SCAN+rVV10, at that k-point, the undistorted cell's highest filled orbital is 38% on Se, 35% on Ag and 22% on Te, counting only what lies within spheres about the atoms.", "No self-trapped hole was found. From the likeliest starting structure it spread too far to count as localised in both functionals, even when the forces that it exerts on the atoms were artificially increased. So the trapping energy is given as 0. A large polaron, wider than the cell, isn't ruled out."]}, "run_times": {"this_property": ["Our DFT code, r²SCAN single point, 2 runs (8 atoms): 10 s (36 k-points) and 22 s (180 k-points) on 4 vCPUs (AMD EPYC).", "Our DFT code, r²SCAN single point with band energies (8 atoms, 96 k-points, bands at 180 k-points): 14 s on 16 vCPUs (AMD EPYC).", "Our DFT code, r²SCAN single point with band energies, 3 runs (8 atoms, 96 k-points): from 13 s (bands at 6 k-points) to 16 s (bands at 15 k-points) on 4 vCPUs (AMD EPYC), summing to 43 s.", "Our DFT code, r²SCAN DFPT permittivity and Born charges with their ground state (8 atoms, 32 k-points): 1.9 min on 16 vCPUs (AMD EPYC).", "Our DFT code, r²SCAN DFPT Γ-point phonons with their ground state (8 atoms, 32 k-points): 12 min on 16 vCPUs (AMD EPYC)."]}}